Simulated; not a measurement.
{"formula": "La2TiO5", "space_group": "Pnma", "property": "point defect", "of": {"defect": "interstitial Ti"}, "method": {"name": "r²SCAN supercell at one k-point, searched from several starting structures in PBEsol, relaxed in VASP, given its energies by single points in our DFT code, corrected for its size, and set against HSE06's band edges", "program": "VASP 6.6.1 for the supercells' structures, with our DFT code for their energies, our DFT code for the band edges and the permittivity, and pydefect 0.10.1 for the correction", "known_error": "This sort of defect wasn't checked systematically, but donors' levels deeper than 0.1 eV were 0.4 eV from measured ones on average, and anion vacancies' 0.6 eV; formation energies were 0.5 eV off for Schottky and Frenkel pairs, nearly all in halides, and a like calculation of neutral oxygen vacancies was 0.8 eV off. All those tests but the oxygen vacancies' had VASP's energies for the supercells, and not our DFT code's. The cells weren't relaxed again in our DFT code, which would usually change the energies only slightly. A capture's relaxation and emission peak are more sensitive to that."}, "notes": ["Charges from +4 to −2 were calculated, in a supercell of 96 atoms whose images lie 11.0 Å apart. There, at one mean-value k-point, away from Γ, VASP relaxed 21 defect structures with PBEsol, and then, with r²SCAN, the best at each charge that the defect held. A relaxation stops, often at its first step in the second functional, once it is predicted to gain under 4 meV more in the first or 8 meV in the second, and that gain is counted. One that runs out of steps may have up to 50 meV left. The size correction (after Kumagai and Oba) uses a static permittivity of 15 to 72 by axis.", "Each charge's spin was chosen at a k-point that splits degenerate levels, and in PBEsol unless another came close there, so a higher one may be the true one. Only its likeliest places were calculated, so a lower one may have been missed. Only the nearest neighbours are listed, so longer bonds may be left out. In such a compound of Ti, HSE06's gap may be too wide as well as too narrow, and the levels' depths err with it. The edges' error also passes into the formation energies of charged states, and of those with a shallow or localised carrier.", "The remaining notes are on the crystal's structure and ground state.", "In a wide-gap oxide of Ti, V, Nb, Ta, Mo or W, the gap in r²SCAN is typically 0 to 15% below the measured edge of absorption, by our tests."], "caution": "Some of these results are doubtful; see the notes after them.", "structure": {"cell": {"a": 11.038, "b": 3.929, "c": 11.431}, "sites": [["La", "4c", 0.096, 0.25, 0.2157], ["La", "4c", 0.1364, 0.25, 0.5608], ["Ti", "4c", 0.1935, 0.25, 0.8722], ["O", "4c", 0.0385, 0.25, 0.8299], ["O", "4c", 0.2264, 0.25, 0.0337], ["O", "4c", 0.2618, 0.25, 0.3758], ["O", "4c", 0.2811, 0.25, 0.7298], ["O", "4c", 0.4915, 0.25, 0.102]], "relaxed_in": "r²SCAN", "starting_structure": "a measured one from the Crystallography Open Database"}, "values": {"host_band_gap_eV": 5.12, "stable_charges": [4, 3, 2, 1], "further_charges_may_be_stable": true, "transition_levels": [{"charges": "+4/+3", "above_valence_band_eV": 3.07, "below_conduction_band_eV": 2.06}, {"charges": "+3/+2", "above_valence_band_eV": 3.32, "below_conduction_band_eV": 1.81}, {"charges": "+2/+1", "above_valence_band_eV": 4.02, "below_conduction_band_eV": 1.1}], "formation_energy_with_fermi_level_at_valence_band_top_eV": {"+4": -12.1, "+3": -9.03, "+2": -5.71, "+1": -1.69}, "formation_energy_with_fermi_level_in_mid_gap_eV": -1.85, "growth_for_these_energies": {"favours_the_defect": "most", "chemical_potentials_from_elements_at_0_K_eV": {"Ti": -0.55}, "in_equilibrium_with": ["solid La₂O₃ from the Materials Project", "solid LaTiO₃ from the Materials Project"]}, "opposite_growth": {"chemical_potentials_from_elements_at_0_K_eV": {"Ti": -8.81}, "in_equilibrium_with": ["O₂ gas at 1000 K and 1 bar", "solid La₂O₃ from the Materials Project"], "adds_to_formation_energy_eV": 8.27}, "unpaired_electrons": {"+4": 0, "+3": 1, "+2": 2, "+1": null}, "capture_of_a_carrier": {"charge_before": 3, "captures": "hole", "zero_phonon_line_eV": 3.07, "relaxation_energy_eV": null, "mean_phonon_energy_meV": null, "huang_rhys_factor": null, "classical_barrier_to_nonradiative_capture_eV": null, "emission_peak_if_radiative_eV": null, "emission_width_at_300_K_eV": null}}, "ground_state": {"method": "r²SCAN", "program": "our DFT code", "energy_above_hull_meV_per_atom": 0, "magnetic_order": "none"}, "notes_on_the_results": {"notes": ["Aligned by the mean electrostatic potential, HSE06's valence-band top lies 0.69 eV below r²SCAN's, and its conduction-band bottom 0.60 eV above r²SCAN's, whose gap is 3.84 eV with the supercell's settings. Unless it is said below, a deep level stays put while those edges move, so its depth changes by that edge's shift.", "The formation energies and levels are from single points in our DFT code with r²SCAN, at the same k-point, on the structures that VASP relaxed: the perfect cell's and the defect's at charges of +4, +3, +2, +1, 0 and −1. The elements' energies are our DFT code's too, as the chemical potentials are. The structures, the spins, the orbitals that decide which states count and the relaxation that follows a capture are VASP's. So are r²SCAN's own gap and band edges above, and the energy by which the perfect crystal traps a carrier, which therefore compares only roughly with the energies here.", "At a charge of +4, it has 4 O at 1.78 to 1.88 Å, and one O atom has moved 1.3 Å off its site. At a charge of +3, with one unpaired electron and 79% of the atoms' spin on one Ti, it has 5 O at 1.85 to 2.22 Å, and one O atom has moved 1.1 Å off its site. At a charge of +2, with two unpaired electrons and 71% of the atoms' spin on one Ti, it has 6 O at 2.01 to 2.28 Å. At a charge of +1, with one unpaired electron and 69% of the atoms' spin on one Ti, it has 5 O at 2.06 to 2.20 Å. At a charge of −1, with one unpaired electron and 77% of the atoms' spin on four Ti, it has 5 O at 2.00 to 2.19 Å.", "From its element at 0 K, whatever else that would form, it costs 0.54 eV less.", "At a charge of +3 the defect can capture a hole from the valence-band top, which frees 3.07 eV. The energy that the atoms then give to phonons is too sensitive to the small forces that were left on the initial structure, so it isn't given, and nor is what follows from it. Any error in HSE06's gap passes into these energies. Transitions within Ti's own d or f shells weren't calculated. The hole is taken from its band's edge, though by this method it first traps itself in this crystal, by 0.90 eV, which would lower the zero-phonon line by as much.", "Where Ti has a partly filled d or f shell, its levels are less sure, since r²SCAN misplaces such a shell. The spin isn't settled, since with three unpaired electrons the charge of +1 lies only about 0.06 eV higher than with one.", "At a charge of −1, but for the move of the conduction-band bottom to HSE06's, electrons are bound hardly more deeply than in the perfect crystal, if at all, and may lie on the host. So that charge isn't counted. Whether a charge more negative than +1 is stable isn't known, since that turns on an energy that this method can't give.", "These numbers aren't settled, and are only for information. With the Fermi level at the valence-band top, the formation energy came out at 2.76 eV at a charge of 0 and 7.11 eV at −1. Counted from the valence-band top, the runs put the level (+1/−1) at 4.40 eV.", "O₂ is taken as no richer than at 1000 K and 1 bar, and all else is at 0 K. With the Fermi level less than 3.02 eV above the valence-band top its energy is below zero, so it would form until it had pushed the Fermi level back."]}, "run_times": {"this_property": ["Our DFT code, r²SCAN single point, 8 runs: from 21 s (32 atoms, 20 k-points) to 5.4 min (97 atoms, 1 k-point, spin-polarised, charged cell) on 4 vCPUs, summing to 22 min.", "Our DFT code, HSE06 single point with band energies (32 atoms, 12 k-points, bands at 2 k-points): 4.9 min on 16 vCPUs (AMD EPYC).", "Our DFT code, r²SCAN single point with band energies (32 atoms, 48 k-points, bands at 4 k-points): 12 s on 16 vCPUs (AMD EPYC).", "Our DFT code, r²SCAN DFPT Γ-point phonons, permittivity and Born charges with their ground state (32 atoms, 20 k-points, further k-points of its own for the field's response): 1.9 min on 16 vCPUs (AMD EPYC).", "pydefect, finite-size charge corrections, 27 runs: 2 to 5 s each on 4 vCPUs, summing to 1.7 min.", "Its runs, timed or not, include those on the perfect crystal, and any on an element, but not those behind its hull of competing phases."]}}